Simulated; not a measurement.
{"formula": "Ca3Hg", "space_group": "Pnma", "property": "electric field gradients and quadrupole couplings", "method": {"name": "r²SCAN", "program": "dft", "known_error": "These runs use the DFT code's usual PAW data, as the ground state did."}, "notes": ["The gradients are for atoms at rest. Vzz is the tensor's principal value of largest size. A coupling is the size of eQVzz/h, for the isotope's tabulated quadrupole moment Q (Stone, IAEA, INDC(NDS)-0833, 2021). A site's number counts its element's sites in the structure's order.", "Spin–orbit coupling is left out, which can move the gradients at and beside Hg. In our tests it moved some heavy elements' by next to nothing, and Bi's in Bi₂Se₃ by over half.", "We haven't compared a gradient at Hg with measurement, so the known error doesn't cover it.", "The gradients are those of the magnetic state, whose order, uneven filling of the orbitals or slight distortion can give a site a gradient or an asymmetry that the structure's symmetry forbids. Where it makes a site's atoms differ, the largest is given. An NQR line leaves out the hyperfine field of that order, which would split it.", "The remaining notes are on the crystal's structure and ground state.", "r²SCAN can give a metal moments that are too large, or that the real one lacks, and can choose the wrong order."], "caution": "Some of these results are doubtful; see the notes after them.", "structure": {"cell": {"a": 8.362, "b": 9.875, "c": 6.802}, "sites": [["Ca", "4c", 0.0328, 0.25, 0.1274], ["Ca", "8d", 0.1729, 0.0616, 0.6514], ["Hg", "4c", 0.3764, 0.25, 0.9473]], "relaxed_in": "r²SCAN", "starting_structure": "a calculated one from the Materials Project"}, "values": {"sites": {"Ca1": {"Vzz_1e21_V_per_m2": -2.69, "asymmetry": 0.7, "isotope": "43Ca", "quadrupole_coupling_size_MHz": 2.65, "highest_NQR_line_MHz": 0.539}, "Ca2": {"Vzz_1e21_V_per_m2": 2.18, "asymmetry": 0.43, "isotope": "43Ca", "quadrupole_coupling_size_MHz": 2.15, "highest_NQR_line_MHz": 0.453}, "Hg": {"Vzz_1e21_V_per_m2": 6.07, "asymmetry": 0.26, "Vzz_axis": "at 41° to its shortest bond (to Ca)", "isotope": "201Hg", "quadrupole_coupling_size_MHz": 56.8, "highest_NQR_line_MHz": 28.7}}}, "ground_state": {"method": "r²SCAN", "program": "dft", "energy_above_hull_meV_per_atom": 0, "magnetic_order": "ferromagnetic", "kind_of_order_is_decided_in_this_method": false}, "notes_on_the_results": {"notes": ["At Ca1 and Ca2, a coarser mesh of k-points may change the gradient by up to a quarter, or by 0.04 × 10²¹ V/m² where it is small.", "The remaining notes are on the crystal's structure and ground state.", "Only estimates put some other structures of this formula higher, so one may still be lower. They rest partly on a stored DFT result in the DFT code's r²SCAN, and partly on structures that a learned potential relaxed, and DFT didn't.", "The magnetic order is undecided, since no order with opposed spins was tried."]}, "run_times": {"this_property": ["r²SCAN single point with electric field gradients (16 atoms, 350 k-points, spin-polarised): 3.6 min on 16 vCPUs (Intel Xeon).", "r²SCAN single point with electric field gradients on a coarser k-mesh as a check (16 atoms, 180 k-points, spin-polarised): 72 s on 16 vCPUs (Intel Xeon).", "Together these used 77 vCPU-minutes."]}}